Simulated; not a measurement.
{"formula": "ScOs2", "space_group": "P6_3/mmc", "property": "Mössbauer parameters", "of": {"nucleus": "189Os"}, "method": {"name": "r²SCAN", "program": "dft", "known_error": "These runs use's own PAW data, which differ from the ground state's."}, "notes": ["The parameters are for atoms at rest. Velocities are for the γ ray of 36.2 keV. The coupling is eQVzz, for the ground level's tabulated quadrupole moment Q of +860 mb (Stone, IAEA, INDC(NDS)-0833, 2021). A site's number counts its element's sites in the structure's order.", "The isomer shift is against a source of ¹⁸⁹Ir, from the density at the nucleus by a straight line that is fitted to the measured shifts of 5 sites. So few sites, none of them in an alloy, make the known error itself unsure, and three of them are complex ions, which we calculated in salts of our own choice. We haven't compared this nucleus's calculated couplings with measured ones.", "Spin–orbit coupling is left out, which can move the gradients at and beside Os. In our tests it moved some heavy elements' by next to nothing, and Bi's in Bi₂Se₃ by over half."], "caution": "The crystal's structure or ground state is in some doubt; see the notes after the results.", "structure": {"cell": {"a": 5.185, "c": 8.512}, "sites": [["Sc", "4f", "1/3", "2/3", 0.0671], ["Os", "2a", 0, 0, 0], ["Os", "6h", 0.8265, 0.653, 0.25]], "relaxed_in": "r²SCAN", "starting_structure": "a calculated one from the Materials Project"}, "values": {"sites": {"Os1": {"isomer_shift_mm_per_s": -1.15, "quadrupole_coupling_mm_per_s": -16.0, "Vzz_1e21_V_per_m2": -22.5, "asymmetry": 0, "Vzz_axis": "along c"}, "Os2": {"isomer_shift_mm_per_s": -1.69, "quadrupole_coupling_mm_per_s": -10.13, "Vzz_1e21_V_per_m2": -14.2, "asymmetry": 0.45, "Vzz_axis": "at right angles to c"}}, "mean_isomer_shift_mm_per_s": -1.56}, "ground_state": {"method": "r²SCAN", "program": "dft", "energy_above_hull_meV_per_atom": 0, "magnetic_order": "none"}, "notes_on_the_results": {"notes": ["By Löwdin's projections in the DFT code, Os1's d orbitals hold 7.01 electrons, and dxy + dx²−y² − (dxz + dyz)/2 − dz² is +0.18, with z along the axis of Vzz; Os2's d orbitals hold 6.98 electrons, and dxy + dx²−y² − (dxz + dyz)/2 − dz² is +0.21, with z along the axis of Vzz. These counts move charge from anions to cations, so they compare only between sites with like neighbours, and to about 0.03 electron. A positive imbalance makes Vzz more positive, but uneven p orbitals, which aren't counted, often outweigh it.", "The remaining notes are on the crystal's structure and ground state.", "Learned potentials relaxed some other structures of this formula and put them higher, and DFT didn't calculate them, so one may still be lower."]}, "run_times": {"this_property": ["r²SCAN single point with electric field gradients (12 atoms, 1,152 k-points): 57 s on 4 vCPUs (Intel Xeon).", "r²SCAN single point with electric field gradients on a coarser k-mesh as a check (12 atoms, 600 k-points): 47 s on 4 vCPUs (Intel Xeon).", "r²SCAN single point (12 atoms, 600 k-points): 27 s on 4 vCPUs (AMD EPYC).", "Together these used 8.7 vCPU-minutes."]}}